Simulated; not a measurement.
{"formula": "SrMg5Br12", "space_group": "C2/m", "property": "Bader charges", "method": {"name": "r²SCAN+rVV10, with Bader's analysis of the density", "program": "our DFT code", "known_error": "In our tests on over 100 crystals, our DFT code's and VASP's mean charges of an element differed by 0.01 e in the median, and by about 0.3 e at most, in perchlorates, where our DFT code's match a calculation with all the electrons."}, "notes": ["A Bader charge is not an oxidation state: in a salt it's usually smaller, and in an alloy it also counts how the atoms share the space.", "Our own script averages the atoms' charges, and gives any maximum of the density on a bond between two like atoms of a non-metal or metalloid to those atoms.", "The remaining notes are on the crystal's structure and ground state.", "The gap of a halide in r²SCAN+rVV10 is typically 25 to 35% too narrow, by our tests."], "structure": {"cell": {"a": 6.826, "b": 11.823, "c": 12.738, "beta": 100.3}, "sites": [["Sr", "2a", 0, 0, 0], ["Mg", "2d", 0, 0.5, 0.5], ["Mg", "4g", 0, 0.3333, 0], ["Mg", "4h", 0, 0.1666, 0.5], ["Br", "4i", 0.1267, 0, 0.3823], ["Br", "4i", 0.3282, 0, 0.8743], ["Br", "8j", 0.1284, 0.3337, 0.3843], ["Br", "8j", 0.2271, 0.1851, 0.1258]], "relaxed_in": "r²SCAN+rVV10", "starting_structure": "a calculated one from the Alexandria database"}, "values": {"mean_charges_e": {"Sr": 1.56, "Mg": 1.71, "Br": -0.84}, "mean_basin_volumes_Å3": {"Sr": 18.4, "Mg": 6.0, "Br": 38.0}}, "ground_state": {"method": "r²SCAN+rVV10", "program": "our DFT code", "energy_above_hull_meV_per_atom": 33, "magnetic_order": "none"}, "run_times": {"this_property": ["Our DFT code, r²SCAN+rVV10 single point with Bader charges (18 atoms, 105 k-points): 15 s on 16 vCPUs (Intel Xeon)."]}}